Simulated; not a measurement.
{"formula": "Ni4GeSi3", "space_group": "P2_1/m", "property": "vacancy", "of": {"defect": "Ge vacancy", "charge": 0}, "method": {"name": "r²SCAN supercell, relaxed in a fixed cell", "program": "dft", "known_error": "In 25 pure metals the vacancy's energy was 0.3 eV from the measured one on average and up to 1.1 eV off; no alloy or metallic compound was checked, and of magnetic compounds only two oxides, whose O vacancies were 0.3 and 0.9 eV too high."}, "notes": ["It is in a supercell of 96 atoms that repeats every 10.4 Å."], "caution": "Some of these results are doubtful; see the notes after them.", "values": {"formation_energy_with_its_atom_put_in_its_element_eV": 1.36, "the_same_with_no_atom_moved_eV": 1.67, "element_as": "Ge (space group Fd-3m)", "change_of_net_moment_muB": 0.0}, "structure": {"cell": {"a": 5.175, "b": 3.358, "c": 11.275, "beta": 90.07}, "sites": [["Ni", "2e", 0.0057, 0.25, 0.0925], ["Ni", "2e", 0.0125, 0.25, 0.592], ["Ni", "2e", 0.4964, 0.25, 0.6533], ["Ni", "2e", 0.5126, 0.25, 0.1521], ["Ge", "2e", 0.1838, 0.25, 0.2921], ["Si", "2e", 0.183, 0.25, 0.7939], ["Si", "2e", 0.6801, 0.25, 0.9586], ["Si", "2e", 0.6818, 0.25, 0.4604]], "relaxed_in": "r²SCAN", "starting_structure": "an ordered model of a disordered alloy, made by putting other elements into a structure from the Materials Project or the Crystallography Open Database and relaxing it with the learned potential PET-OMat"}, "ground_state": {"method": "r²SCAN", "program": "dft", "energy_above_hull_meV_per_atom": 23, "magnetic_order": "none"}, "notes_on_the_results": {"notes": ["Relaxing moves the nearest atoms: 6 Ni by under 0.01 Å on average; 2 Si by 0.13 Å inwards on average.", "A learned potential (PET-OMat) gave DFT its first guess, and found no other low minimum by pushing the atoms around this vacancy.", "The crystal lies above a mixture that has elemental Ge, so Ge's chemical potential in it may be above the element's, which would raise the energy by as much."]}, "run_times": {"this_property": ["The learned potential PET-OMat, relaxations of a supercell with a vacancy (95 atoms, 1 defect position): 62 s on 16 vCPUs (AMD EPYC).", "r²SCAN relaxation in a fixed cell, 2 runs (3×3×3 k-mesh, 4 steps): 2.4 min (96 atoms) and 2.9 min (95 atoms) on 16 vCPUs (AMD EPYC).", "r²SCAN single point, 5 runs: from 26 s (16 atoms, 864 k-points) to 7.3 min (95 atoms, 144 k-points) on 16 vCPUs (AMD EPYC), summing to 18 min.", "r²SCAN single point (16 atoms, 162 k-points): 23 s on 4 vCPUs (AMD EPYC).", "Together these used 6.5 vCPU-hours.", "Its runs, timed or not, include those on the perfect crystal, but not any shared ones behind its element's energy."]}}